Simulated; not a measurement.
{"formula": "TiMn4Pd15", "space_group": "P4/mmm", "property": "electric field gradients and quadrupole couplings", "method": {"name": "r²SCAN", "program": "our DFT code", "known_error": "In our tests on 74 crystals, none a known magnet or with a U, 83 quadrupole couplings lay typically 10% from the measured ones, but small ones can be far off, and in four salts with nearly degenerate d orbitals Fe's Mössbauer splittings were mostly 1.6 to 3 times too large."}, "notes": ["The gradients are for atoms at rest. Vzz is the tensor's principal value of largest size. A coupling is the size of eQVzz/h, for the isotope's tabulated quadrupole moment Q (Stone, IAEA, INDC(NDS)-0833, 2021). A site's number counts its element's sites in the structure's order.", "The gradients are those of the magnetic state, whose order, uneven filling of the orbitals or slight distortion can give a site a gradient or an asymmetry that the structure's symmetry forbids. Where it makes a site's atoms differ, the largest is given. An NQR line leaves out the hyperfine field of that order, which would split it.", "The remaining notes are on the crystal's structure and ground state.", "r²SCAN can give a metal moments that are too large, or that the real one lacks, and can choose the wrong order."], "caution": "Some of these results are doubtful; see the notes after them.", "values": {"sites": {"Ti": {"Vzz_1e21_V_per_m2": -0.39, "asymmetry": 0.0, "isotope": "49Ti", "quadrupole_coupling_size_MHz": 2.34, "highest_NQR_line_MHz": 0.501}, "Mn1": {"Vzz_1e21_V_per_m2": 0.23, "asymmetry": 0.0, "Vzz_axis": "along c", "isotope": "55Mn", "quadrupole_coupling_size_MHz": 1.87, "highest_NQR_line_MHz": 0.562}, "Mn2": {"Vzz_1e21_V_per_m2": -0.09, "asymmetry": 0.0, "Vzz_axis": "along c", "isotope": "55Mn", "quadrupole_coupling_size_MHz": 0.73, "highest_NQR_line_MHz": 0.219}, "Pd1": {"Vzz_1e21_V_per_m2": -7.75, "asymmetry": 0.0, "isotope": "105Pd", "quadrupole_coupling_size_MHz": 124, "highest_NQR_line_MHz": 37.1}, "Pd2": {"Vzz_1e21_V_per_m2": -2.36, "asymmetry": 0.42, "isotope": "105Pd", "quadrupole_coupling_size_MHz": 37.7, "highest_NQR_line_MHz": 10.9}, "Pd3": {"Vzz_1e21_V_per_m2": -2.26, "asymmetry": 0.0, "isotope": "105Pd", "quadrupole_coupling_size_MHz": 36.0, "highest_NQR_line_MHz": 10.8}, "Pd4": {"Vzz_1e21_V_per_m2": -1.93, "asymmetry": 0.0, "isotope": "105Pd", "quadrupole_coupling_size_MHz": 30.8, "highest_NQR_line_MHz": 9.24}, "Pd5": {"Vzz_1e21_V_per_m2": -5.74, "asymmetry": 0.09, "isotope": "105Pd", "quadrupole_coupling_size_MHz": 91.7, "highest_NQR_line_MHz": 27.5}, "Pd6": {"Vzz_1e21_V_per_m2": -2.33, "asymmetry": 0.08, "isotope": "105Pd", "quadrupole_coupling_size_MHz": 37.2, "highest_NQR_line_MHz": 11.1}}}, "structure": {"cell": {"a": 3.902, "c": 19.489}, "sites": [["Ti", "1a", 0, 0, 0], ["Mn", "2g", 0, 0, 0.2006], ["Mn", "2g", 0, 0, 0.3994], ["Pd", "1c", 0.5, 0.5, 0], ["Pd", "2e", 0, 0.5, 0.5], ["Pd", "2h", 0.5, 0.5, 0.1989], ["Pd", "2h", 0.5, 0.5, 0.4002], ["Pd", "4i", 0, 0.5, 0.0979], ["Pd", "4i", 0, 0.5, 0.2999]], "relaxed_in": "r²SCAN", "starting_structure": "a guess, made by putting other elements into another crystal's structure, and relaxing or resizing it with learned potentials"}, "ground_state": {"method": "r²SCAN", "program": "our DFT code", "energy_above_hull_meV_per_atom": 3, "magnetic_order": "antiferromagnetic"}, "notes_on_the_results": {"notes": ["At Mn2, a coarser mesh of k-points changes the gradient by 28%.", "By Löwdin's projections, Mn1's d orbitals hold 5.42 electrons, and dxy + dx²−y² − (dxz + dyz)/2 − dz² is 0.00, with z along the axis of Vzz; Mn2's d orbitals hold 5.42 electrons, and dxy + dx²−y² − (dxz + dyz)/2 − dz² is −0.01, with z along the axis of Vzz. These counts move charge from anions to cations, so they compare only between sites with like neighbours, and to about 0.03 electron. A positive imbalance makes Vzz more positive, but uneven p orbitals, which aren't counted, often outweigh it.", "The gradient at Pd1, Pd2, Pd3, Pd4, Pd5 and Pd6 is what is left of large parts that cancel. In our repeats of gradients over 0.3 × 10²¹ V/m² that passed our other checks, our DFT code's and VASP's sizes differed by over a quarter at 3 of 36 sites of Pd and 12 of 55 of Pt.", "At Ti, Pd1, Pd2, Pd3, Pd4, Pd5 and Pd6, a coarser mesh of k-points may change the gradient by up to a quarter, or by 0.04 × 10²¹ V/m² where it is small."]}, "run_times": {"this_property": ["Our DFT code, r²SCAN single point with electric field gradients, 2 runs (20 atoms, spin-polarised): 2.6 min (324 k-points) and 4.0 min (676 k-points) on 16 vCPUs (Intel Xeon).", "Our DFT code, r²SCAN single point (20 atoms, 864 k-points, spin-polarised): 2.7 min on 16 vCPUs (AMD EPYC).", "Together these used 2.5 vCPU-hours."]}}